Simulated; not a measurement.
{"formula": "Ti4Sn2C", "space_group": "I4/mmm", "property": "optical response and colour of a metal", "method": {"name": "r²SCAN", "program": "dft", "known_error": "In our tests on 21 metals, its reflectance near 633 nm missed the measured one by 4 percentage points in the median, but by 19 to 28 in copper, TiN and AuAl₂, and in an earlier test by 38 in VN."}, "notes": ["The spectrum is that of independent particles, without local fields or spin–orbit coupling. The free electrons' damping isn't calculated, but taken as 0.1 eV. The transitions between bands are smeared by 0.1 eV, and their lifetimes, which would smooth peaks and dips, are left out.", "A reflectance is a flat surface's at normal incidence, and the colour is that of its mirror reflection in daylight. They and ε are means over polarisations. The film is free-standing and has that mean ε, and the sunlight is AM1.5G. The sphere is far smaller than the wavelength, and a value for a range is a mean over photon energy. The dip is the lowest clear local minimum from 390 to 750 nm, and its place is only rough.", "The lowest plasmon is taken as the first energy at which ε₁ rises through zero with an ε₂ under 2, or under 5 if that zero is sharp. The strongest peak of energy loss can lie far higher. Over 8 eV ε₁ often grazes zero, so the plasmon can be many eV wide, and another zero could have counted. Its energy hasn't been tested against measurement."], "structure": {"cell": {"a": 4.133, "c": 14.242}, "sites": [["Ti", "4c", 0, 0.5, 0], ["Ti", "4e", 0, 0, 0.1501], ["Sn", "4e", 0, 0, 0.3517], ["C", "2a", 0, 0, 0]], "relaxed_in": "r²SCAN", "starting_structure": "a calculated one from the Alexandria database"}, "values": {"unscreened_plasma_energy_of_free_electrons_eV": 1.96, "least_unscreened_plasma_energy_over_polarisations_eV": 1.42, "polarisation_of_plasmon_and_onset": "across c", "lowest_plasmon_eV": 16.62, "interband_onset_eV": null, "reflectance_percent": {"450 nm": 48, "550 nm": 44, "633 nm": 45, "650 nm": 45}, "permittivity_at_633_nm": {"ε1": 7.9, "ε2": 17}, "dip_in_reflectance": {"wavelength_nm": 560, "reflectance_percent": 44}, "interband_ε2": {"0.5 eV": 50, "0.75 eV": 42, "1 eV": 29, "1.25 eV": 20, "1.5 eV": 19, "2 eV": 17, "3 eV": 18, "5 eV": 12}, "colour_CIELAB": {"L*": 73, "a*": 1, "b*": -3, "C*": 3}, "sunlight_absorbed_by_an_opaque_piece_percent": 50, "daylight_through_a_10_nm_film_percent": 27, "width_of_hyperbolic_range_eV": 0.0, "absorption_of_a_small_sphere_in_water_um2_per_um3": {"400 to 700 nm": 12, "700 to 1350 nm": 5.9}, "mean_interband_ε2_from_800_to_2500_nm": 31}, "ground_state": {"method": "r²SCAN", "program": "dft", "energy_above_hull_meV_per_atom": 43, "magnetic_order": "none"}, "notes_on_the_results": {"notes": ["The free electrons' plasma energy is 1.96 eV (2.2 across c and 1.4 along c). The plasmon is given for light polarised across c, where the crystal conducts best. That polarisation's ε₁ first rises through zero at 0.26 eV, but with an ε₂ of 90 that is too damped to count as a plasmon. The lowest zero that is sharp, or has little loss, is the plasmon at 16.62 eV.", "Up to 8 eV, the mean ε₂ of the transitions between bands has a local peak of 14 at 5.2 eV. For light polarised across c, the ε₂ of the transitions between bands is already over 1 at 0.3 eV, the lowest energy that is looked at, so no onset is given. A clear window, in which it stays under 1 just above the plasmon, is looked for only where the plasmon lies under 5 eV.", "At 633 nm, depending on the polarisation, it reflects 44% across c and 48% along c, a contrast of 3 points by the unrounded values.", "Between 0.5 and 5 eV, a small sphere of it in water absorbs with its most prominent peak at 4.84 eV, where its cross-section for each volume is 44 μm² per μm³ and ε is −1.3 + 9.4i for the polarisation that absorbs most. The sphere's plasmon needs ε₁ near −3.5 and a small ε₂.", "From 3.29 eV to 3.87 eV, ε₁ is negative for one polarisation and positive for another, and that is the widest of several such stretches. But to count as hyperbolic it has to be larger in size than ε₂ in both, and no such range is 0.05 eV wide. Within that stretch it comes nearest at 3.68 eV, where ε is −1.3 + 13i across c and 3.7 + 10i along c."]}, "run_times": {"this_property": ["r²SCAN single point with independent-particle optics (7 atoms, 512 k-points, 98 bands, k·p interpolation between the k-points): 51 s on 4 vCPUs (AMD EPYC)."]}}